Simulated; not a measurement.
{"defect": "interstitial Si", "place": "0.4 Å into the amorphous SiO₂ from interface 2, the first interface of SiO₂ with HfO₂", "stack": "HfO₂/SiO₂ on Si(001)", "series": ["interstitial Si in a stack of HfO₂/SiO₂ on Si(001), by its depth at interface 2, the first interface of SiO₂ with HfO₂"], "model": "The clean cell has 289 atoms and is 10.9 × 10.9 Å in the plane. It repeats 16 Å of Si, 6 Å of amorphous SiO₂, 10 Å of amorphous HfO₂ and 6 Å of amorphous SiO₂, with no vacuum. The cell is a periodic stack of 16 Å of Si(001), at its own r²SCAN lattice in the plane, and 10 Å of amorphous HfO₂, of about 9.5 g/cm³, with 6 Å of amorphous SiO₂ between them on each side. The channel's two faces have 24 Si–O and 4 Si–H bonds, and 2 Si–Si between their own atoms. The film has just enough oxygen to close every shell. The learned potentials NEP89 and PET-MAD melted the film and cooled it over about 160 ps, with restraints that kept the faces' chosen bonds, the layers and a small dipole, and kept it from crystallising. It was chosen from several such quenches for a clean gap and a weak field in the channel, in r²SCAN. r²SCAN made and undid 24 defects in it, to let it settle, and relaxed its atoms and its period. A real interface has many local structures, and this is only one model.", "method": "Plane-wave PAW DFT in our DFT code, with waves that fade out about a cutoff of 510 eV and end at 561, the one k-point (¼, ¼, ¼) and 0.01 eV of Gaussian smearing. The meta-GGA r²SCAN and the screened hybrid HSE06 each relaxed all the atoms, at a fixed lattice. The learned potential PET-MAD, which knows no charge, relaxed 74 starts near this site and proposed 29 forms. Rough neutral single points, and then the relaxed states' orbitals, suggested which charges could be stable with the Fermi level between about -1.6 and 2.7 eV on HSE06's scale below. No charge past ±4 was tried, nor past ±2 in a cell that differs from the clean one only by an O atom or an added H. r²SCAN relaxed the likeliest forms, and some that were built by rule, with the charge +2, +1, 0 or −1. In each charge that it held, it also relaxed any new form among the lowest two that another learned potential found from those forms and 32 or more distortions. That search had two rounds, whose starts and forms are counted together, repeats included. The second had more and other distortions, and handed up to twice as many forms to r²SCAN. HSE06 relaxed the lowest of them and further starts, with the charge +2 or 0. Each charge's lowest state was then solved again, in every functional, with a free spin and a search for lower electronic states. A charge counts only if it stays at the defect. Its periodic images are removed by this study's own solution of Komsa and Pasquarello's model, with a Gaussian charge and a fitted dipole between layers of calculated permittivity, lined up at the far atoms. As a check, HSE06 relaxed each state again in a cell of twice the area, without that search. A layer's band edges are calculated apart, in the same functional on a k-mesh, and lined up by the potential at its inner atoms. They are the bulk material's, and lack a thin layer's confinement, though a monolayer's are those of the lone sheet. A crystal's have r²SCAN's shift from spin–orbit coupling, which nothing else has, and a glass's lie in the tails of its bands. No energy has vibrations or temperature.", "known_errors": "Against 10 measured levels of dangling bonds at Si and SiC under SiO₂, HSE06 was 0.58 eV off on average (28% of the gap). That failed our check, as it did no better between like cases than predicting no change. On Si its +1/0 levels were on average 0.31 eV too low (28%), and its 0/−1 levels 0.13 eV too high (12%). On SiC those of a C adatom over a second-layer C, which may not be the measured centre, were 2.01 eV too high (62%). Against 46 measured levels of main-group defects in bulk crystals, placed in the middle of such stacks' channels, HSE06 gave a value for 43, and was 0.13 eV off on average (7% of the gap). That missed our marks, but beat predicting no change between like cases. Against 24 measured levels of transition metals placed likewise, HSE06 was 0.18 eV off on average (13% of the gap). That passed our check. Against 9 measured levels in insulators, which are less surely assigned, HSE06 gave a value for 7, and was 0.54 eV off on average (8% of the insulator's calculated gap), mostly too low. That missed our marks, but beat predicting no change between like cases. Against 36 measured valence offsets at insulators, HSE06 was 0.73 eV off on average (36% of their size), mostly too low. That missed our marks, but beat predicting no change between like cases. HSE06's isotropic hyperfine couplings were a median of 22% from 9 measured ones. That missed our marks, but beat predicting no change between like cases. This stack's HSE06 barrier for holes from Si into amorphous SiO₂, as a mean over its interfaces, is 0.61 eV (14%) under the median of 4 laboratories' measurements. This stack's HSE06 barrier for holes from amorphous HfO₂ into amorphous SiO₂, as a mean over its interfaces, is 0.54 eV (53%) under the median of 2 laboratories' measurements. This stack's HSE06 barrier for electrons from the valence edge of Si into amorphous SiO₂, as a mean over its interfaces, is 0.63 eV (15%) under the median of 2 laboratories' measurements. A 4×4 k-mesh moved r²SCAN's formation energies of seven defects by up to 0.03 eV (about 1%) in a stack on Si that is 12 Å wide, and a Si vacancy's by 0.18 eV (about 5%) in one of 11 Å. The search for forms had one round unless the method says two, and it can miss a lower one, above all in a glass. After one round, a harder search put some charge over 0.1 eV lower in r²SCAN in 18 of 70 random defects, by 0.55 eV on average (19% of those formation energies) and up to 1.3. After two, a third round did so in 8 of 50 others, by 0.47 eV on average (23% of those formation energies) and up to 1.0. A state with fewer than two unpaired electrons had our DFT code's light search for lower electronic states, and its standard one lowered none of 180 such states. In 139 defects, VASP's r²SCAN levels on the same structures differed by 0.02 eV on average (0.8% of the first layer's HSE06 gap).", "notes": ["In HSE06 these atoms have left their sites in the clean stack, by up to 1.8 Å: in charge +2, O264. The energies and levels of such a charge include that rearrangement.", "In HSE06's charge +2 the stack has rebonded well beyond the defect, and an atom over 5 Å away has moved by over 1 Å. Its energy and levels include that rearrangement.", "In HSE06's charge +2 and 0 the atoms that have moved or rebonded reach nearly or right across the cell, so that form may need its own periodic images. ", "The defect may have further levels in its own layer's wider gap, since a charge whose orbital lies in the bands of Si can't be kept on it here.", "At a level outside the gap of Si, one of the two charges would in time give its carrier to those bands. It stays at the defect here, since this thin cell's gap is wider or its own atoms hold it."], "conventions": "Edges, levels and orbitals count from each functional's own valence edge of Si, where that layer comes nearest to the defect. A formation energy has the Fermi level there, and exchanges atoms with Si. A solid element has its r²SCAN structure, a dense k-mesh, and no spin unless it's Cr, Mn, Fe, Co or Ni. Atoms keep their numbers in the clean stack. The near atoms' places count from the defect's centre, with z across the layers. Each is at its periodic image nearest that, so a bond may cross the cell's edge. An IAO charge is an atom's charge in our DFT code's intrinsic atomic orbitals. A distortion includes any shift of whole layers against each other, which so small a cell can exaggerate.", "band_edges_eV": {"HSE06": {"Si": {"valence": 0.0, "conduction": 1.13}, "amorphous SiO₂": {"valence": -3.53, "conduction": 3.94}, "amorphous HfO₂": {"valence": -3.2, "conduction": 2.36}}, "HISS": {"Si": {"valence": 0.0, "conduction": 1.41}, "amorphous SiO₂": {"valence": -4.05, "conduction": 4.5}, "amorphous HfO₂": {"valence": -3.63, "conduction": 2.73}}, "TASK": {"Si": {"valence": 0.0, "conduction": 1.0}, "amorphous SiO₂": {"valence": -3.28, "conduction": 5.21}, "amorphous HfO₂": {"valence": -2.93, "conduction": 2.39}}, "r²SCAN": {"Si": {"valence": 0.0, "conduction": 0.76}, "amorphous SiO₂": {"valence": -2.94, "conduction": 3.42}, "amorphous HfO₂": {"valence": -2.68, "conduction": 1.77}}, "G₀W₀ from HSE06, in the bulk crystal, on HSE06's scale, with no like correction to the defect's levels": {"known_error": "G₀W₀'s edges aren't shown to be better than the hybrids'. It has no vertex terms or vibrations, its gap of Si is 1.41 eV, or 26% over the 1.12 measured at room temperature, and a start from r²SCAN made seven crystals' gaps 6 to 15% narrower.", "Si": {"valence": -0.55, "conduction": 0.86}}}, "lowest held charges as the Fermi level rises through the gap of Si": {"HSE06": ["+2"], "HISS": ["+2"], "TASK": ["+2"], "r²SCAN": ["+2"]}, "charge_transition_levels": [{"charges": "+2/0", "eV": {"HSE06": 1.49, "HISS": 1.72, "TASK": 1.63, "r²SCAN": 1.23}, "against Si": {"over the conduction edge": ["HSE06", "HISS", "TASK", "r²SCAN"]}, "in_HSE06": {"both_charges_can_be_the_lowest": true, "mass_weighted_distortion_angstrom_root_u": 21.9, "note": "The two charges differ in their bonds, so the distortion and any relaxation energy include that rebonding, which may have a barrier.", "from the edges of Si, eV": {"over_valence": 1.49, "under_conduction": -0.36}, "from the edges of amorphous SiO₂, eV": {"over_valence": 5.02, "under_conduction": 2.45}, "from the edges of amorphous HfO₂, eV": {"over_valence": 4.69, "under_conduction": 0.87}}}], "charge_states": [{"charge": "+2", "formation_energy_eV": {"HSE06": -0.29, "HISS": -0.66, "r²SCAN": 0.25}, "in_HSE06": {"net_spin_moment_mu_B": 0, "atoms": [{"atom": "Si290", "bonds_angstrom": {"O143": 1.611, "O264": 1.614, "O183": 1.655, "Si135": 2.295}, "bond_angles_degrees": [97.1, 103.7, 107.3, 114.6, 115.3, 118.0], "iao_charge": 1.41}, {"atom": "O132", "bonds_angstrom": {"Si271": 1.585, "Hf239": 1.934}, "bond_angles_degrees": [134.3], "iao_charge": -0.79, "iao_charge_in_the_clean_stack": -0.88}, {"atom": "Hf285", "bonds_angstrom": {"O151": 1.961, "O231": 2.062, "O234": 2.067, "O225": 2.079, "O179": 2.098, "O183": 2.326}, "iao_charge": 1.52, "iao_charge_in_the_clean_stack": 1.53}, {"atom": "Si135", "bonds_angstrom": {"O173": 1.599, "O200": 1.677, "O256": 1.698, "Si290": 2.295}, "bond_angles_degrees": [94.3, 102.4, 109.2, 109.4, 115.0, 124.2], "iao_charge": 1.21, "iao_charge_in_the_clean_stack": 1.75}, {"atom": "O143", "bonds_angstrom": {"Si290": 1.611, "Si271": 1.629}, "bond_angles_degrees": [125.5], "iao_charge": -0.89, "iao_charge_in_the_clean_stack": -0.91}, {"atom": "O264", "bonds_angstrom": {"Si290": 1.614, "Si269": 1.618}, "bond_angles_degrees": [129.9], "iao_charge": -0.9, "iao_charge_in_the_clean_stack": -0.86}, {"atom": "O158", "bonds_angstrom": {"Hf245": 2.125, "Hf144": 2.156, "Hf260": 2.164}, "bond_angles_degrees": [110.8, 119.4, 120.9], "iao_charge": -0.82, "iao_charge_in_the_clean_stack": -0.81}, {"atom": "Hf230", "bonds_angstrom": {"O265": 1.995, "O277": 1.998, "O130": 2.097, "O252": 2.14, "O139": 2.144, "O249": 2.23}, "iao_charge": 1.56, "iao_charge_in_the_clean_stack": 1.52}], "new_bonds_angstrom": {"Si135–O256": 1.7, "Si135–Si290": 2.3, "O143–Si290": 1.61, "Hf182–O252": 2.33, "O183–Si290": 1.65, "Hf239–O286": 2.21, "O264–Si269": 1.62, "O264–Si290": 1.61}, "broken_bonds_angstrom": {"O132–Hf285": 3.67, "Si135–O143": 3.1, "Si135–O264": 2.97, "O158–Hf230": 3.51, "Hf168–O196": 2.89, "O173–Hf208": 2.94, "Hf216–O264": 3.57, "Hf239–O256": 3.11, "O252–Si269": 3.71}, "largest_move_of_a_host_atom_angstrom": {"within 5 Å": 1.78, "beyond": 1.22}, "included_correction_for_periodic_images_eV": -0.52, "near_atoms_angstrom": {"Si290": [0.46, -0.12, 0.23], "O264": [-0.44, 0.82, -0.73], "O183": [-0.37, -0.96, 1.38], "O143": [1.49, -1.14, -0.47], "O221": [-1.36, -1.51, -1.26], "Si269": [-1.95, 1.37, -0.53], "Si135": [1.82, 1.54, 1.05], "O249": [-2.71, 0.33, 0.55], "Hf260": [-2.63, -1.75, 0.17], "O163": [-1.89, 2.64, 0.45], "Si271": [2.8, -1.8, 0.25], "Hf245": [-1.65, -0.14, 3.15], "O225": [2.63, -1.52, 1.9], "O173": [3.09, 1.88, 0.15], "O242": [-2.64, 1.57, -1.96], "O256": [1.27, 3.09, 1.5], "O200": [2.33, 1.13, 2.59], "Hf285": [0.91, -2.23, 2.84], "O158": [-2.68, -1.8, 2.33], "O234": [0.19, -0.65, 3.96], "O231": [0.73, -3.95, 1.71], "O132": [2.84, -3.35, -0.08], "O265": [-3.18, 1.36, 3.21], "Hf230": [-4.44, 1.16, 1.68], "O179": [-0.77, -3.16, 3.69], "O139": [-5.23, 1.05, -0.32], "Hf239": [2.36, -4.95, 0.9], "O130": [-5.04, -0.76, 2.24], "O277": [4.74, 1.55, 2.64], "O151": [1.83, -3.16, 4.31], "O252": [-4.73, 3.21, 1.1], "Hf144": [-4.38, -2.61, 3.38]}}, "higher_forms_without_the_electronic_search": {"r²SCAN": [{"eV_higher": 0.38, "net_spin_moment_mu_B": 0, "new_bonds_angstrom": {"Si135–O256": 1.69, "Si135–Si290": 2.3, "O143–Si290": 1.62, "O158–Hf253": 2.81, "Hf182–O252": 2.35, "O183–Si290": 1.67, "O264–Si269": 1.62, "O264–Si290": 1.62}, "broken_bonds_angstrom": {"Si135–O143": 3.05, "Si135–O264": 3.0, "O158–Hf230": 3.49, "Hf168–O196": 2.97, "O173–Hf208": 3.29, "Hf208–O256": 3.03, "Hf216–O264": 3.62, "O252–Si269": 3.65}}, {"eV_higher": 0.69, "net_spin_moment_mu_B": 0, "new_bonds_angstrom": {"Si135–O256": 1.68, "O143–Si290": 1.65, "Hf182–O252": 2.41, "O183–Si290": 1.71, "O221–Si290": 2.01, "O264–Si290": 1.76, "Si269–Si290": 2.34}, "broken_bonds_angstrom": {"Si135–O143": 3.23, "O158–Hf230": 3.42, "Hf168–O196": 2.98, "O173–Hf208": 3.47, "O200–Hf255": 2.92, "Hf208–O256": 3.06, "O252–Si269": 3.74}}, {"eV_higher": 0.91, "net_spin_moment_mu_B": 0, "new_bonds_angstrom": {"Si135–O256": 1.89, "O143–Si290": 1.6, "Hf182–O252": 2.56, "O183–Si290": 1.65, "O221–Si290": 1.68, "O264–Si269": 1.63, "O264–Si290": 1.6}, "broken_bonds_angstrom": {"Si135–O143": 3.17, "Si135–O264": 3.01, "O158–Hf230": 3.34, "O173–Hf208": 3.03, "Hf216–O264": 3.6, "O252–Si269": 3.59}}, {"eV_higher": 1.25, "net_spin_moment_mu_B": 0, "new_bonds_angstrom": {"Hf140–O277": 2.53, "O163–Si290": 1.86, "O165–Hf274": 2.25, "O190–Hf230": 2.37, "O244–Hf253": 2.34, "Hf245–O249": 2.4, "O249–Si290": 1.8, "O262–Si269": 1.7, "O264–Si290": 1.75}, "broken_bonds_angstrom": {"Hf136–O165": 2.96, "O173–Hf208": 2.87, "O249–Si269": 3.06, "Hf253–O259": 3.25}}, {"eV_higher": 1.44, "net_spin_moment_mu_B": 0, "new_bonds_angstrom": {"O163–Si290": 1.76, "O264–Si290": 1.69}}, {"eV_higher": 1.79, "net_spin_moment_mu_B": 0, "new_bonds_angstrom": {"O143–Si290": 2.15, "O183–Si290": 1.79, "O264–Si290": 1.78}, "broken_bonds_angstrom": {"O173–Hf208": 2.84}}]}}, {"charge": "0", "formation_energy_eV": {"HSE06": 2.69, "HISS": 2.79, "r²SCAN": 2.71}, "in_HSE06": {"net_spin_moment_mu_B": 0, "atoms": [{"atom": "Si290", "bonds_angstrom": {"O143": 1.631, "O264": 1.677, "O183": 1.687, "Si269": 2.332}, "bond_angles_degrees": [87.4, 102.6, 102.6, 105.6, 105.8, 146.0], "iao_charge": 1.29}, {"atom": "Si135", "bonds_angstrom": {"O173": 1.57, "O264": 1.614, "O200": 1.632, "O256": 1.673}, "bond_angles_degrees": [97.7, 102.8, 105.3, 111.7, 116.6, 120.0], "iao_charge": 1.71, "iao_charge_in_the_clean_stack": 1.75}, {"atom": "O143", "bonds_angstrom": {"Si290": 1.631, "Si271": 1.643}, "bond_angles_degrees": [128.4], "iao_charge": -0.89, "iao_charge_in_the_clean_stack": -0.91}, {"atom": "O137", "bonds_angstrom": {"Hf204": 2.089, "Hf126": 2.111, "Hf283": 2.293}, "bond_angles_degrees": [94.7, 101.1, 119.6], "iao_charge": -0.8, "iao_charge_in_the_clean_stack": -0.8}, {"atom": "Hf148", "bonds_angstrom": {"O165": 1.986, "O188": 2.052, "O172": 2.062, "O279": 2.098, "O159": 2.181, "O146": 2.24}, "iao_charge": 1.56, "iao_charge_in_the_clean_stack": 1.58}, {"atom": "O158", "bonds_angstrom": {"Hf245": 2.097, "Hf260": 2.103, "Hf144": 2.136}, "bond_angles_degrees": [115.6, 121.0, 122.2], "iao_charge": -0.8, "iao_charge_in_the_clean_stack": -0.81}, {"atom": "Hf230", "bonds_angstrom": {"O265": 2.001, "O252": 2.006, "O277": 2.025, "O130": 2.129, "O249": 2.162, "O139": 2.187}, "iao_charge": 1.54, "iao_charge_in_the_clean_stack": 1.52}, {"atom": "Hf168", "bonds_angstrom": {"O247": 1.973, "O142": 1.978, "O165": 2.07, "O229": 2.144, "O288": 2.181, "O146": 2.236}, "iao_charge": 1.51, "iao_charge_in_the_clean_stack": 1.56}], "new_bonds_angstrom": {"Si135–O256": 1.67, "O137–Hf283": 2.29, "O143–Si290": 1.63, "O183–Si290": 1.69, "Hf239–O286": 2.3, "O264–Si290": 1.68, "Si269–Si290": 2.33}, "broken_bonds_angstrom": {"Si135–O143": 3.32, "O137–Hf148": 2.88, "O158–Hf230": 3.16, "Hf168–O196": 2.84, "O173–Hf208": 3.65, "Hf174–O279": 2.84, "Hf208–O256": 3.21, "O252–Si269": 3.54}, "largest_move_of_a_host_atom_angstrom": {"within 5 Å": 1.18, "beyond": 0.9}, "included_correction_for_periodic_images_eV": -0.01, "near_atoms_angstrom": {"Si290": [0.0, 0.0, 0.0], "O143": [1.4, -0.67, -0.51], "O264": [0.52, 1.38, 0.8], "O183": [-0.58, -1.03, 1.21], "Si269": [-1.9, 1.2, -0.61], "O221": [-1.41, -1.46, -1.29], "O249": [-2.88, 0.31, 0.4], "Si271": [2.5, -1.52, 0.36], "Si135": [1.88, 2.17, 1.14], "O163": [-1.81, 2.56, 0.23], "Hf260": [-2.68, -1.78, 0.25], "O225": [2.52, -0.98, 1.92], "Hf285": [0.81, -2.3, 2.52], "O132": [1.87, -2.98, 0.67], "O173": [2.93, 2.07, -0.02], "O242": [-2.56, 1.45, -2.07], "Hf245": [-1.6, -0.17, 3.23], "O200": [2.29, 1.69, 2.65], "O158": [-2.86, -1.59, 2.34], "O256": [1.2, 3.68, 1.41], "O265": [-3.17, 1.27, 3.2], "Hf230": [-4.46, 1.05, 1.68], "O139": [5.34, 0.82, -0.2], "O252": [-4.59, 2.91, 0.95], "O277": [4.79, 1.56, 2.75], "O130": [-5.27, -0.85, 2.17], "Hf144": [-4.49, -2.47, 3.39], "O142": [-5.2, 0.09, 4.78], "O229": [-4.05, -2.39, 5.31], "Hf283": [2.36, 4.44, 5.71], "O247": [-3.89, 0.07, 7.1], "O165": [3.91, -2.23, 6.85], "O279": [3.55, -4.72, 5.85], "O288": [4.1, 0.33, 7.25], "Hf168": [5.55, -1.06, 6.38], "Hf204": [4.68, 2.2, 7.69], "O137": [3.9, 4.11, 7.37], "O146": [-4.6, -2.59, 7.84], "O172": [-4.72, -4.95, 6.71], "Hf148": [4.55, -3.98, 7.54], "O188": [2.8, -4.62, 8.4], "Hf126": [2.5, 4.25, 8.94], "O159": [4.83, -3.56, 9.66]}}, "higher_forms_without_the_electronic_search": {"r²SCAN": [{"eV_higher": 0.41, "net_spin_moment_mu_B": 0, "new_bonds_angstrom": {"O163–Si290": 1.78, "O264–Si290": 1.65}, "broken_bonds_angstrom": {"Si135–O200": 2.63, "O173–Hf208": 3.94}}, {"eV_higher": 0.58, "net_spin_moment_mu_B": 0, "new_bonds_angstrom": {"Si135–O256": 1.68, "O143–Si290": 1.63, "O264–Si290": 1.72}, "broken_bonds_angstrom": {"Si135–O143": 3.25, "O173–Hf208": 3.59, "Hf174–O279": 2.99, "Hf208–O256": 3.18}}, {"eV_higher": 0.9, "net_spin_moment_mu_B": 0, "new_bonds_angstrom": {"O163–Si290": 1.75, "O264–Si290": 1.66}, "broken_bonds_angstrom": {"O173–Hf208": 3.49, "Hf208–O256": 2.88}}, {"eV_higher": 1.26, "net_spin_moment_mu_B": 0, "new_bonds_angstrom": {"O143–Si290": 2.02, "O183–Si290": 1.8, "O264–Si290": 1.76}, "broken_bonds_angstrom": {"O173–Hf208": 3.47}}]}}], "to_add_to_HSE06's_formation_energies_eV": {"with Si from amorphous SiO₂ that is in equilibrium with the element O": 8.58}, "charges_tried_and_not_held": {"r²SCAN": {"+1": "the charge or a change of bonds went elsewhere in the stack", "−1": "an electron lay in the stack's own empty states, wholly or in part"}}, "agreement_of_the_functionals": {"formation_energies_of_one_sign": "1 of 2"}, "run_times": ["r²SCAN relaxation in our DFT code, 20 runs (289 to 290 atoms): 156 to 2,980 s each on 16 vCPUs (AMD EPYC, Intel Xeon, Intel Xeon 6975P-C).", "search of the defect's forms with the learned potential PET-MAD, 2 runs (290 atoms): 469 to 602 s each on 16 vCPUs (AMD EPYC).", "r²SCAN single point with a search for lower states in our DFT code, 3 runs (289 to 290 atoms): 184 to 875 s each on 32 vCPUs (AMD EPYC, AMD EPYC 9755).", "r²SCAN rough single points on the proposed forms in our DFT code, 8 runs (290 atoms): 161 to 574 s each on 16 vCPUs (AMD EPYC, Intel Xeon, Intel Xeon Platinum 8488C).", "relaxations with a learned potential, and not DFT, 4 runs (290 atoms): 5 to 21 s each on one shared H100.", "r²SCAN single point with a search for lower states in our DFT code, 2 runs (290 atoms): 20 to 31 s each on one H100.", "HSE06 relaxation in our DFT code (289 atoms): 481 s on 32 vCPUs (AMD EPYC).", "HSE06 single point with a search for lower states in our DFT code, 3 runs (289 to 290 atoms): 74 to 76 s each on one H100.", "HSE06 relaxation in our DFT code, 4 runs (290 to 579 atoms): 30 to 214 s each on one H100.", "HISS single point with a search for lower states in our DFT code, 2 runs (290 atoms): 102 to 122 s each on one H100.", "HISS single point with a search for lower states in our DFT code (289 atoms): 100 s on one H200.", "TASK single point with a search for lower states in our DFT code, 2 runs (290 atoms): 20 to 36 s each on one H100.", "TASK single point with a search for lower states in our DFT code (289 atoms): 215 s on 32 vCPUs (AMD EPYC).", "r²SCAN relaxation in our DFT code (289 atoms): 21 s on one H100.", "HSE06 relaxation in our DFT code (578 atoms): 81 s on one H200."]}